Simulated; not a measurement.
{"formula": "Cs2Hg3I8·H2O", "space_group": "Cm", "property": "surface energy and band edges", "of": {"face": "(0 0 1)", "terminations": ["2 I, with 2 Cs at 0.09 Å beneath it as cut", "I, with 2 I at 0.86 Å beneath it as cut"]}, "method": {"name": "r²SCAN+rVV10 on a slab", "program": "dft"}, "notes": ["The cut breaks 7.5 Cs–I (3.94 to 4.16 Å) bonds per nm², for the two new faces together.", "The slab's two sides differ, so its energy and stress are their means, and any pair of numbers is in the order of the terminations.", "The slab is bare and stoichiometric. A learned potential (PET-OMat) chose its cut.", "The values leave out spin–orbit coupling.", "The remaining notes are on the crystal's structure and ground state.", "The gap of a halide in r²SCAN+rVV10 is typically 25 to 35% too narrow, by our tests.", "With spin–orbit coupling a gap in r²SCAN+rVV10 is usually too narrow, so it needn't be nearer the real one than the gap without."], "caution": "Some of these results are doubtful; see the notes after them.", "values": {"mean_surface_energy_J_per_m2": null, "ionisation_energy_eV": null, "electron_affinity_eV": null}, "structure": {"cell": {"a": 7.401, "b": 21.71, "c": 7.627, "beta": 107.65}, "sites": [["Cs", "4b", 0, 0.1235, 0], ["Hg", "2a", 0.2378, 0, 0.5642], ["Hg", "4b", 0.3556, 0.1955, 0.6394], ["O", "2a", 0.8173, 0, 0.8069], ["H", "2a", 0.6923, 0, 0.8232], ["H", "2a", 0.7929, 0, 0.6747], ["I", "2a", 0.3709, 0, 0.9392], ["I", "2a", 0.8806, 0, 0.3261], ["I", "4b", 0.0091, 0.3045, 1.0119], ["I", "4b", 0.4544, 0.0976, 0.444], ["I", "4b", 0.4495, 0.3103, 0.4946]], "relaxed_in": "r²SCAN+rVV10", "starting_structure": "a measured one from the Crystallography Open Database", "slab": {"atoms": 48, "thickness_A": 21.8, "surface_cell": {"a": 7.4, "b": 11.47, "gamma": 108.8}}}, "ground_state": {"method": "r²SCAN+rVV10", "program": "dft", "energy_above_hull_meV_per_atom": 0, "magnetic_order": "none"}, "notes_on_the_results": {"notes": ["As cut, the slab seems to have an electric field inside, from a polar cut or from charge that passes between its sides, and it wasn't relaxed. Another termination of this face needn't have one. Such a field tilts a slab's levels, and makes its energy depend on its thickness. So its figures are unreliable, and none is given as a value."], "on_the_method": {"known_error": "None applies, since it gives no value."}}, "run_times": {"this_property": ["The learned potential PET-OMat, first guess at the structure, which DFT may not use (16 atoms): 8 s on 4 vCPUs (AMD EPYC).", "The learned potential PET-OMat, screening and relaxations of candidate slabs, 5 runs (at most 128 atoms): from 85 s (1 face) to 6.7 min (14 faces) on 16 vCPUs, summing to 15 min.", "r²SCAN+rVV10 single point, 19 runs: from 23 s (32 atoms, 16 k-points) to 16 min (96 atoms, 20 k-points, cell with vacuum) on 16 vCPUs (Intel Xeon), summing to 74 min.", "r²SCAN+rVV10 single point, 7 runs (16 atoms): from 30 s (24 k-points) to 83 s (28 k-points) on 4 vCPUs (Intel Xeon), summing to 6.9 min.", "r²SCAN+rVV10 relaxation in a fixed cell, 2 runs (9 k-points, cell with vacuum): 28 s (16 atoms, 8 steps) and 60 s (32 atoms, 7 steps) on 16 vCPUs (Intel Xeon).", "r²SCAN+rVV10 single point with band energies (32 atoms, 9 k-points, bands at 20 k-points, cell with vacuum): 78 s on 16 vCPUs (Intel Xeon).", "r²SCAN+rVV10 single point with band energies, 2 runs (16 atoms, bands at 1 k-point): 21 s (15 k-points) and 52 s (20 k-points) on 4 vCPUs (Intel Xeon).", "HSE06 single point with band energies (16 atoms, 20 k-points, bands at 2 k-points): 46 s on 32 vCPUs (Intel Xeon).", "HSE06 single point (16 atoms, 4 k-points, cell with vacuum): 34 s on 16 vCPUs (Intel Xeon).", "Together these used 26 vCPU-hours.", "These runs were for 9 cuts of its faces together."]}}